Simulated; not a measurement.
{"material": "amorphous Si₉₃Zr₇ oxynitride with 76% N", "nominal_atomic_percent": {"N": 44.97, "O": 14.2, "Si": 37.97, "Zr": 2.86}, "how_its_cells_were_made": "The learned potential PET-MAD-S 1.6 cooled 6 melts of about 98 atoms (starting temperature 3800 to 4200 K) at 83 to 92 K/ps, with its pressure corrected to DFT's, to 45% of their starting temperature, and then to 300 K in a few ps. VASP, in r²SCAN+rVV10 without spin, then relaxed each glass's atoms and volume at 0 K. Springs kept the hot anions from pairing. So fast a quench leaves more disorder than a real glass has, and the composition may really crystallise or unmix.", "cell": "Number 1 of 6. One cell's values scatter about the glass's.", "atoms_in_the_cell": {"N": 44, "O": 14, "Si": 37, "Zr": 3}, "structure": {"method": "A learned potential's quench, last relaxed in r²SCAN+rVV10 by our DFT code.", "cubic_cell_side_angstrom": 10.459, "positions_angstrom": {"N": [[5.34, 10.05, 3.56], [9.55, 5.11, 9.55], [1.29, 4.08, 10.12], [4.29, 8.89, 8.29], [8.45, 7.78, 10.04], [3.09, 9.58, 0.23], [4.81, 5.01, 1.5], [1.46, 1.35, 10.25], [9.13, 1.45, 5.88], [9.91, 3.61, 7.08], [7.83, 5.49, 8.02], [2.59, 6.92, 5.3], [9.68, 7.49, 2.03], [5.96, 9.31, 0.41], [6.71, 4.6, 5.54], [2.56, 2.98, 1.94], [10.17, 1.07, 8.4], [1.93, 2.57, 7.52], [3.67, 3.14, 9.86], [9.92, 0.31, 3.88], [1.04, 2.59, 4.69], [1.86, 4.76, 6.2], [0.13, 9.7, 0.27], [9.92, 9.26, 6.52], [5.09, 3.36, 7.66], [4.75, 0.78, 8.89], [9.24, 2.29, 0.18], [8.26, 5.65, 3.39], [4.41, 7.81, 2.45], [6.31, 2.77, 10.41], [5.42, 8.22, 5.61], [2.11, 10.38, 7.83], [3.21, 4.28, 3.92], [9.05, 3.39, 3.86], [10.31, 6.4, 6.93], [2.51, 5.85, 1.62], [2.45, 6.11, 8.3], [1.58, 8.52, 3.08], [5.91, 2.12, 5.0], [0.66, 5.72, 3.81], [10.3, 4.67, 1.55], [4.21, 0.05, 5.95], [9.54, 7.85, 4.41], [7.06, 8.33, 3.07]], "O": [[4.13, 7.06, 10.21], [6.73, 3.64, 2.56], [1.68, 8.12, 7.24], [6.82, 8.86, 8.23], [7.57, 9.85, 5.32], [1.58, 0.48, 2.31], [7.82, 7.17, 6.1], [7.78, 2.2, 8.27], [8.1, 0.21, 9.97], [5.59, 6.53, 7.48], [0.81, 7.08, 0.0], [7.14, 5.37, 0.37], [1.7, 9.93, 5.13], [3.48, 1.49, 3.9]], "Si": [[1.66, 6.45, 6.81], [1.4, 1.3, 8.45], [7.71, 1.97, 9.9], [5.67, 8.92, 2.18], [1.15, 9.54, 6.65], [5.03, 2.47, 9.17], [0.98, 10.03, 3.56], [4.57, 9.8, 9.9], [2.15, 5.41, 4.63], [5.83, 3.24, 6.16], [4.05, 6.61, 1.28], [3.37, 4.47, 2.23], [5.55, 8.17, 7.31], [8.08, 6.01, 9.66], [10.04, 3.84, 0.1], [9.41, 7.6, 6.09], [9.94, 8.06, 0.48], [0.39, 7.4, 3.36], [9.18, 2.08, 7.42], [6.24, 4.19, 1.11], [2.47, 2.7, 3.66], [9.11, 10.28, 5.37], [2.3, 2.82, 0.29], [4.81, 0.92, 4.64], [6.43, 9.05, 4.54], [9.51, 5.12, 7.79], [9.95, 0.75, 10.08], [1.13, 5.54, 0.72], [9.79, 4.81, 3.16], [1.73, 10.35, 0.78], [7.32, 9.09, 9.77], [6.91, 5.93, 6.68], [8.4, 7.33, 3.18], [7.48, 4.22, 3.93], [3.87, 0.0, 7.53], [9.87, 2.01, 4.42], [1.02, 3.32, 6.31]], "Zr": [[2.58, 7.9, 9.2], [3.53, 8.5, 4.4], [3.08, 4.21, 8.16]]}}, "density": {"method": "The volume that VASP's r²SCAN+rVV10 gave after the learned potential's quench.", "known_error": "It was 4% from the measured density (root mean square) in 45 oxide glasses and dense films.", "g_per_cm3": 3.13}, "thermal_conductivity": {"method": "Calculated by the harmonic theory of Allen and Feldman, in r²SCAN+rVV10 without spin, by our plane-wave PAW DFT code. That relaxed the cell's atoms again at its volume, to 0.003 eV/Å, and found its force constants by perturbation theory, at 500 eV and Γ. They were interpolated to 4×4×4 wavevectors, with the long-ranged forces of the Born charges. A mode's diffusivity sums its couplings to the others by the heat flux, and we gave that sum's delta function a Gaussian's standard deviation of 1.8 meV, which is four spacings of the lower half of the modes. The modes have Bose–Einstein statistics, and the structure is frozen at every temperature. Anharmonicity, the long free paths of sound waves, any electrons' heat and a film's interfaces are left out.", "known_error": "It usually reads low, and it failed its check on films. For about 55 bulk oxide glasses at room temperature, it gave a median 0.8 of the measured value, and 0.65 to 1.1 for eight in ten. About a quarter of those were measured as diffusivities, which we multiplied by our own heat capacities. For 19 oxide and nitride films the median was 0.8 too, but that range was 0.5 to 1.6, and it predicted the changes between one laboratory's films no better than assuming none. In–Zn and In–Ga–Zn oxides read 0.45 to 0.75, and no oxide of Hf or Zr could be checked. Other temperatures are nearly unchecked, and the cold values can be much lower still, as Si₃N₄'s was at 100 K.", "cautions": ["Some of these results are doubtful; see the notes after them."], "at_300_k_w_per_m_k": 1.2, "along_x_y_and_z_at_300_k_w_per_m_k": [1.13, 1.33, 1.14], "by_temperature_w_per_m_k": {"100 K": 0.437, "150 K": 0.706, "200 K": 0.917, "250 K": 1.08, "300 K": 1.2, "400 K": 1.37, "500 K": 1.47, "600 K": 1.53}, "notes_on_the_results": {"cautions": ["In this cell, halving or doubling the Gaussian changes the value at 100 K by 11%."]}}, "dielectric_response": {"method": "Perturbation theory in r²SCAN+rVV10 by our DFT code, on a shifted 2×2×2 mesh, with the ions' part from the harmonic modes at Γ. One soft mode can dominate that part in a cell.", "known_error": "These weren't themselves checked against measurements. In 356 oxide cells both constants were a median 2% above those of a method in VASP, whose static constant erred by about 25% against measured oxides. That one was 1.6 to 1.8 times too high for five of nine films with much La or Zr, and only 0.4 to 0.6 of the four highest measured constants, those of Nb₂O₅, SrTa₂O₆, LaLuO₃ and a bismuth borate.", "electronic_dielectric_constant": 3.9, "static_dielectric_constant": 8.99, "mean_born_charges_e": {"N": -2.42, "O": -2.1, "Si": 3.29, "Zr": 4.68}}, "run_times": ["r²SCAN+rVV10 relaxation, perturbation theory with a field and Allen–Feldman sums in our DFT code (98 atoms): 339 s on 16 vCPUs (AMD EPYC)."]}